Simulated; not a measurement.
{"material": "amorphous In₅₄Sn₃₀Zn₁₆ oxide", "nominal_atomic_percent": {"In": 21.01, "O": 61.09, "Sn": 11.67, "Zn": 6.23}, "how_its_cells_were_made": "The learned potential PET-MAD-S 1.6 cooled 6 melts of about 102 atoms (starting temperature 3500 to 3800 K) at 76 to 84 K/ps, with its pressure corrected to DFT's, to 45% of their starting temperature, and then to 300 K in a few ps. VASP, in r²SCAN+rVV10 without spin, then relaxed each glass's atoms and volume at 0 K. Springs kept the hot anions from pairing. So fast a quench leaves more disorder than a real glass has, and the composition may really crystallise or unmix.", "cell": "Number 4 of 6. One cell's values scatter about the glass's.", "atoms_in_the_cell": {"In": 20, "O": 60, "Sn": 12, "Zn": 6}, "structure": {"method": "A learned potential's quench, last relaxed in r²SCAN+rVV10 by our DFT code.", "cubic_cell_side_angstrom": 10.804, "positions_angstrom": {"In": [[7.43, 1.41, 10.33], [9.62, 0.65, 7.48], [10.4, 4.99, 2.23], [0.3, 1.19, 1.22], [6.21, 9.49, 0.97], [2.88, 9.49, 0.31], [1.82, 4.29, 4.77], [0.67, 6.61, 10.69], [4.07, 1.37, 1.6], [7.88, 8.05, 6.3], [3.57, 9.44, 6.83], [9.36, 9.6, 10.55], [5.0, 6.34, 5.96], [1.51, 2.02, 7.26], [10.23, 5.54, 6.77], [1.86, 0.54, 4.47], [0.44, 8.97, 2.32], [7.65, 3.5, 7.61], [6.47, 0.32, 6.39], [4.63, 3.07, 5.44]], "O": [[8.95, 4.08, 5.82], [2.38, 8.27, 1.99], [0.92, 4.07, 6.7], [0.08, 1.23, 5.83], [5.42, 4.81, 4.44], [4.82, 2.19, 3.36], [0.24, 9.88, 4.15], [0.41, 3.18, 0.75], [9.58, 5.29, 0.24], [8.62, 5.73, 3.22], [5.92, 8.96, 5.78], [3.66, 5.43, 9.51], [7.3, 10.12, 10.08], [1.16, 6.47, 4.3], [2.56, 0.29, 7.84], [0.72, 9.99, 0.55], [6.43, 8.25, 2.66], [4.12, 7.44, 4.2], [5.84, 4.43, 7.8], [10.02, 7.61, 9.61], [6.9, 2.64, 5.17], [7.07, 3.68, 2.61], [9.39, 0.9, 0.17], [9.07, 9.61, 2.11], [10.6, 2.25, 8.51], [10.32, 9.97, 8.66], [5.17, 10.3, 8.07], [6.72, 10.75, 4.09], [3.45, 4.87, 6.25], [2.97, 2.96, 8.51], [8.49, 10.23, 6.12], [1.63, 5.64, 1.43], [7.94, 7.84, 0.47], [7.72, 1.4, 7.8], [1.51, 9.04, 6.54], [6.48, 5.59, 10.51], [2.57, 2.34, 5.31], [3.18, 4.7, 3.23], [4.93, 1.64, 6.81], [3.6, 10.24, 4.88], [4.17, 3.58, 0.75], [3.44, 0.63, 10.56], [8.96, 1.39, 3.52], [0.16, 3.69, 3.67], [1.09, 4.72, 9.63], [7.41, 7.64, 8.37], [9.07, 5.09, 8.43], [4.46, 10.05, 2.1], [4.76, 8.61, 10.45], [1.99, 1.02, 2.43], [6.42, 0.98, 1.37], [9.95, 7.6, 6.62], [1.98, 8.07, 9.7], [1.2, 6.47, 7.64], [8.13, 3.24, 9.79], [8.76, 8.27, 4.32], [5.57, 2.23, 9.65], [4.16, 7.53, 7.45], [7.11, 6.19, 5.78], [10.33, 7.2, 1.86]], "Sn": [[2.7, 6.6, 3.0], [7.43, 4.64, 4.46], [10.1, 3.65, 9.86], [8.36, 7.58, 2.45], [5.29, 4.22, 9.76], [0.54, 8.34, 8.13], [8.9, 10.27, 4.09], [2.39, 4.89, 8.0], [8.17, 6.41, 9.82], [5.1, 9.24, 3.9], [6.88, 1.79, 3.21], [4.14, 1.21, 8.67]], "Zn": [[2.3, 4.06, 0.42], [9.88, 2.59, 4.82], [3.9, 7.3, 9.33], [6.14, 8.91, 8.93], [0.51, 8.07, 5.19], [4.97, 4.1, 2.56]]}}, "density": {"method": "The volume that VASP's r²SCAN+rVV10 gave after the learned potential's quench.", "known_error": "It was 4% from the measured density (root mean square) in 45 oxide glasses and dense films.", "g_per_cm3": 6.68}, "thermal_conductivity": {"method": "Calculated by the harmonic theory of Allen and Feldman, in r²SCAN+rVV10 without spin, by our plane-wave PAW DFT code. That relaxed the cell's atoms again at its volume, to 0.003 eV/Å, and found its force constants by perturbation theory, at 500 eV and Γ. They were interpolated to 4×4×4 wavevectors, with the long-ranged forces of the Born charges. A mode's diffusivity sums its couplings to the others by the heat flux, and we gave that sum's delta function a Gaussian's standard deviation of 1 meV, which is four spacings of the lower half of the modes. The modes have Bose–Einstein statistics, and the structure is frozen at every temperature. Anharmonicity, the long free paths of sound waves, any electrons' heat and a film's interfaces are left out.", "known_error": "It usually reads low, and it failed its check on films. For about 55 bulk oxide glasses at room temperature, it gave a median 0.8 of the measured value, and 0.65 to 1.1 for eight in ten. About a quarter of those were measured as diffusivities, which we multiplied by our own heat capacities. For 19 oxide and nitride films the median was 0.8 too, but that range was 0.5 to 1.6, and it predicted the changes between one laboratory's films no better than assuming none. In–Zn and In–Ga–Zn oxides read 0.45 to 0.75, and no oxide of Hf or Zr could be checked. Other temperatures are nearly unchecked, and the cold values can be much lower still, as Si₃N₄'s was at 100 K.", "cautions": ["Some of these results are doubtful; see the notes after them."], "at_300_k_w_per_m_k": 0.812, "along_x_y_and_z_at_300_k_w_per_m_k": [0.813, 0.841, 0.783], "by_temperature_w_per_m_k": {"100 K": 0.45, "150 K": 0.594, "200 K": 0.695, "250 K": 0.764, "300 K": 0.812, "400 K": 0.87, "500 K": 0.902, "600 K": 0.92}, "notes_on_the_results": {"cautions": ["In this cell, the Bragg reflections are near or over our limit for a glass, so there may be some crystalline order."]}}, "dielectric_response": {"method": "Perturbation theory in r²SCAN+rVV10 by our DFT code, on a shifted 2×2×2 mesh, with the ions' part from the harmonic modes at Γ. One soft mode can dominate that part in a cell.", "known_error": "These weren't themselves checked against measurements. In 356 oxide cells both constants were a median 2% above those of a method in VASP, whose static constant erred by about 25% against measured oxides. That one was 1.6 to 1.8 times too high for five of nine films with much La or Zr, and only 0.4 to 0.6 of the four highest measured constants, those of Nb₂O₅, SrTa₂O₆, LaLuO₃ and a bismuth borate.", "electronic_dielectric_constant": 4.42, "static_dielectric_constant": 15.9, "mean_born_charges_e": {"In": 3.3, "O": -2.12, "Sn": 4.03, "Zn": 2.18}}, "run_times": ["r²SCAN+rVV10 relaxation, perturbation theory with a field and Allen–Feldman sums in our DFT code (98 atoms): 663 s on 16 vCPUs (AMD EPYC)."]}